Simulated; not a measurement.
{"formula": "FeCoAl2", "space_group": "Pmma", "property": "plasma frequency and Fermi velocity", "method": {"name": "r²SCAN", "program": "The DFT code and BoltzTraP2 26.3.1", "known_error": "In our tests on 28 metals, its plasma frequencies missed the measured ones by 13% in the median and were mostly too high, most of all in the magnets Fe and FeSn, at 1.7 and 2.6 times the measured."}, "notes": ["BoltzTraP2 interpolated the bands from 892 irreducible k-points. The sums over the Fermi surface are at 300 K, without spin–orbit coupling. The plasma frequency is Drude's, unscreened. All electrons are taken to have one mean free path λ, which isn't calculated. Correlations that make electrons heavier are left out.", "These are the figures of the magnetic order that is given, and can change much with that order.", "The remaining notes are on the crystal's structure and ground state.", "r²SCAN puts the magnetic metals Cr, Fe and Co too low in energy beside many of their compounds, so one that has been made can seem unstable, most of all where that element is among its competing phases.", "r²SCAN can give a metal moments that are too large, or that the real one lacks, and can choose the wrong order."], "values": {"plasma_frequency_eV": 3.83, "rms_fermi_velocity_1e5_m_per_s": 3.71, "resistivity_times_mean_free_path_1e-16_ohm_m2": 13.6, "lowest_plasma_frequency_eV": 3.09, "highest_plasma_frequency_eV": 4.25, "resistivity_times_mean_free_path_along_best_axis_1e-16_ohm_m2": 8.96, "resistivity_times_mean_free_path_along_worst_axis_1e-16_ohm_m2": 25.2}, "structure": {"cell": {"a": 4.081, "b": 2.83, "c": 8.173}, "sites": [["Fe", "2e", 0.25, 0, 0.1267], ["Co", "2e", 0.25, 0, 0.6235], ["Al", "2f", 0.25, 0.5, 0.3801], ["Al", "2f", 0.25, 0.5, 0.8696]], "relaxed_in": "r²SCAN", "starting_structure": "a calculated one from the Alexandria database"}, "ground_state": {"method": "r²SCAN", "program": "dft", "energy_above_hull_meV_per_atom": 41, "magnetic_order": "antiferromagnetic"}, "notes_on_the_results": {"notes": ["The plasma frequency is 4.25 eV along b, 4.05 along a and 3.09 along c, with a root mean square of 3.83. On their own k-mesh, these sums have 0.48 states per eV and atom at the Fermi level.", "The resistivity times λ is 8.96 × 10⁻¹⁶ Ω m² along b, 14.4 along a and 25.2 along c, with a harmonic mean of 13.6.", "The remaining notes are on the crystal's structure and ground state.", "Another structure of this formula, one built by analogy with a form of CoNiAl₂, in space group P4/mmm, lies 26 meV per atom below the crystal."]}, "run_times": {"this_property": ["r²SCAN single point with band energies, 6 runs (8 atoms, 900 k-points, spin-polarised): from 19 s (bands at 138 k-points) to 30 s (bands at 446 k-points) on 16 vCPUs (AMD EPYC), summing to 2.5 min.", "BoltzTraP2, band interpolation and Boltzmann transport, 3 runs (8 atoms, 12 bands): from 6 s (138 irreducible k-points) to 11 s (892 irreducible k-points) on 4 vCPUs (AMD EPYC), summing to 25 s.", "Together these used 41 vCPU-minutes."]}}